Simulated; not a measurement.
{"material": "amorphous Si₅₉Al₃₃Li₈ oxide", "family": "silicate glasses and oxynitrides", "design": {"base": "Si", "second": "Al", "second_percent": 33, "third": "Li", "third_percent": 8, "fourth": null, "fourth_percent": 0, "nitrogen": 0}, "nominal_atomic_percent": {"Al": 12.15, "Li": 2.95, "O": 63.17, "Si": 21.73}, "method": "One cell of this glass, which learned potentials quenched from the melt and DFT then relaxed. One cell's values scatter about the glass's. Springs kept the hot anions from pairing. So fast a quench leaves more disorder than a real glass has, and the composition may really crystallise or unmix. VASP then calculated the cells in r²SCAN+rVV10 at one k-point, without spin. A cell counts as relaxed if no force is over 0.15 eV/Å. A learned potential proposes how the ions follow a strain or a field, and directions in which it slides are pinned. That can leave one cell's modulus a fifth too high. The moduli are Voigt's averages, an upper bound. Neighbours are counted within 1.32 times the cation's usual distance to its three nearest anions, and their means are over the cations. The mean bond length averages each kind of bond's median. The formation energy is from the elements' crystals and molecules, whose runs had their own cutoff and k-meshes, with no correction. The electrons' responses are plain r²SCAN's. The spectrum is of independent electrons on a finer mesh, with the empty bands raised by HSE06's shift. Tauc's line is fitted where α is 30,000 to 200,000 per cm, and no gap is given where it ends well below the cells' lowest transitions. The index is at 633 nm, from ε∞ in a finite field, with that spectrum's dispersion.", "check_against_measurements": {"summary": "Against measurements on dense films and bulk glasses of oxides and oxynitrides, this method's mean error, and its root-mean-square error in a change, were: density 1% low and 5% (45 cases); Young's modulus 18% low and 21% (29 cases); index 1% high and 3% (34 cases); dielectric constant κ 3% low and 37% (76 cases); Tauc gap 13% low and 23% (31 cases, and 1 with no value). Over amorphous materials of all sorts, they were 1% high and 2% for 50 bond lengths, and 1% high and 13% for 53 coordination numbers. No formation energy or thermal conductivity was compared.", "properties": {"density": {"bar": "met", "least_change_taken_as_resolved": "12%"}, "Young's modulus": {"bar": "missed, with an error in a change of 21% (23% among films), against a bar of 11% and 64% for predicting no change", "least_change_taken_as_resolved": "26%"}, "refractive index": {"bar": "missed, with an error in a change of 4.1% among films, against a bar of 3.5% and 19% for predicting no change", "least_change_taken_as_resolved": "7%"}, "dielectric constant κ": {"bar": "missed, with an error in a change of 37% (45% among films), against a bar of 15% and 90% for predicting no change", "least_change_taken_as_resolved": "57%"}, "Tauc gap": {"bar": "missed, with an error in a change of 23%, against a bar of 9% and 39% for predicting no change", "least_change_taken_as_resolved": "26%"}, "mean bond length": {"bar": "missed, with an error in a change of 2.7% among films, against a bar of 2% and 22% for predicting no change", "least_change_taken_as_resolved": "4%"}, "mean coordination number": {"bar": "missed, with an error in a change of 13% (15% among films), against a bar of 10% and 69% for predicting no change", "least_change_taken_as_resolved": "17%"}}}, "atoms_in_the_cell": {"Al": 13, "Li": 3, "O": 65, "Si": 22}, "density_g_per_cm3": 2.601, "youngs_modulus_gpa": 88.134, "mean_coordination": 4.184, "mean_bond_length_angstrom": 1.724, "formation_energy_ev_per_atom": -2.974, "bulk_modulus_gpa": 59.288, "shear_modulus_gpa": 35.19, "failures": [], "structure_from_the_learned_potential": {"cubic_cell_side_angstrom": 11.026, "positions_angstrom": {"Al": [[5.279, 5.283, 6.228], [3.636, 4.919, 0.565], [2.028, 8.32, 3.172], [0.238, 10.805, 2.925], [0.688, 11.025, 6.101], [3.981, 7.863, 7.398], [2.092, 5.451, 7.061], [3.058, 2.767, 10.055], [7.766, 2.385, 1.602], [1.971, 2.114, 7.58], [8.141, 10.41, 3.008], [7.098, 0.385, 6.723], [9.842, 8.56, 2.055]], "Li": [[7.453, 4.819, 4.185], [9.389, 10.493, 0.186], [3.099, 8.081, 0.099]], "O": [[0.234, 1.356, 7.206], [3.138, 8.635, 1.818], [9.294, 5.377, 4.958], [1.714, 1.644, 9.319], [6.865, 9.852, 7.507], [6.322, 5.323, 9.693], [10.761, 9.591, 6.42], [5.379, 5.022, 4.486], [1.176, 0.843, 1.97], [5.387, 7.859, 8.923], [9.838, 2.563, 9.109], [4.553, 4.671, 2.016], [0.466, 5.63, 6.446], [0.511, 9.011, 2.634], [0.034, 3.225, 0.302], [2.173, 4.367, 10.233], [10.699, 7.711, 8.838], [9.482, 6.926, 2.66], [9.682, 10.506, 2.128], [1.994, 3.766, 7.268], [8.971, 1.701, 0.572], [0.374, 0.37, 4.5], [3.011, 2.162, 0.65], [5.177, 9.211, 3.395], [8.551, 1.106, 7.336], [5.385, 0.969, 7.322], [7.114, 0.836, 2.558], [4.108, 6.446, 10.779], [10.742, 7.605, 4.744], [2.724, 9.216, 4.483], [6.95, 3.435, 0.521], [7.015, 1.037, 5.096], [6.703, 6.146, 6.677], [8.873, 9.589, 4.384], [2.346, 10.752, 10.972], [7.63, 3.084, 3.259], [10.814, 0.517, 10.433], [4.707, 8.011, 5.803], [5.343, 9.606, 0.81], [7.762, 9.105, 1.813], [3.891, 9.662, 7.796], [9.113, 5.596, 7.578], [6.345, 2.741, 9.037], [3.769, 0.14, 2.165], [8.672, 7.871, 6.251], [2.57, 0.652, 6.691], [0.296, 5.141, 3.502], [4.524, 3.767, 10.533], [4.671, 10.62, 5.441], [7.846, 7.594, 8.631], [2.184, 7.568, 7.777], [6.545, 7.335, 0.257], [5.124, 2.533, 3.681], [2.355, 6.663, 3.476], [9.994, 8.342, 0.31], [3.823, 5.966, 7.04], [1.906, 4.94, 1.493], [5.396, 3.599, 6.721], [1.46, 7.953, 10.328], [9.838, 3.365, 6.563], [7.238, 9.575, 10.162], [1.19, 10.024, 8.714], [10.967, 5.83, 10.888], [3.759, 2.371, 8.476], [2.87, 4.108, 3.872]], "Si": [[10.219, 6.286, 3.931], [6.62, 1.899, 3.82], [9.795, 2.079, 7.539], [9.776, 8.736, 5.469], [8.054, 6.766, 7.245], [6.124, 3.797, 10.254], [10.909, 7.394, 10.447], [4.311, 9.172, 4.79], [10.172, 2.054, 10.606], [1.165, 8.388, 8.717], [4.343, 9.663, 2.073], [2.577, 0.76, 1.255], [1.279, 0.162, 9.849], [6.861, 8.853, 8.73], [6.767, 8.899, 0.565], [4.508, 4.074, 3.5], [10.037, 4.961, 6.418], [5.237, 2.545, 7.866], [5.585, 6.681, 10.158], [1.875, 5.196, 3.18], [0.897, 4.57, 0.188], [4.057, 10.951, 6.883]]}}, "structure_relaxed_by_dft": {"cubic_cell_side_angstrom": 10.902, "positions_angstrom": {"Al": [[5.27, 5.279, 6.208], [3.607, 4.803, 0.577], [1.803, 8.251, 3.235], [0.127, 10.854, 2.874], [0.834, 10.897, 5.934], [3.971, 7.769, 7.4], [2.102, 5.446, 7.127], [3.046, 2.769, 9.858], [7.645, 2.354, 1.499], [1.968, 2.079, 7.453], [7.903, 10.429, 3.151], [7.067, 0.232, 6.459], [9.511, 8.557, 2.242]], "Li": [[7.354, 4.779, 4.115], [9.196, 10.49, 0.285], [3.066, 7.974, 0.16]], "O": [[0.294, 1.29, 7.082], [2.894, 8.596, 1.858], [9.164, 5.32, 4.939], [1.699, 1.658, 9.19], [6.827, 9.68, 7.384], [6.294, 5.3, 9.496], [10.819, 9.442, 6.236], [5.316, 4.99, 4.467], [1.123, 0.934, 1.885], [5.34, 7.794, 8.86], [9.693, 2.488, 8.878], [4.526, 4.498, 2.015], [0.504, 5.565, 6.424], [0.342, 9.051, 2.679], [10.891, 3.208, 0.214], [2.152, 4.374, 10.089], [10.511, 7.676, 8.821], [9.286, 6.814, 2.642], [9.396, 10.676, 2.221], [2.059, 3.748, 7.315], [8.78, 1.675, 0.408], [0.355, 0.551, 4.434], [3.015, 2.221, 0.614], [5.022, 9.002, 3.331], [8.476, 1.057, 6.987], [5.464, 0.969, 7.066], [6.807, 0.867, 2.263], [4.094, 6.365, 10.731], [10.767, 7.407, 4.627], [2.594, 9.12, 4.541], [6.917, 3.558, 0.532], [7.087, 0.573, 4.644], [6.686, 6.164, 6.611], [8.871, 9.235, 4.177], [2.374, 10.674, 10.84], [7.544, 2.973, 3.218], [10.684, 0.494, 10.282], [4.616, 7.853, 5.764], [5.137, 9.386, 0.764], [7.577, 9.081, 1.91], [3.892, 9.584, 7.726], [9.035, 5.452, 7.569], [6.392, 2.654, 8.954], [3.717, 0.184, 2.18], [8.761, 7.764, 6.274], [2.6, 0.656, 6.522], [0.232, 4.954, 3.415], [4.513, 3.752, 10.324], [4.678, 10.44, 5.338], [7.817, 7.52, 8.621], [2.16, 7.428, 7.789], [6.545, 7.248, 0.289], [5.029, 2.449, 3.816], [2.242, 6.585, 3.438], [9.777, 8.355, 0.451], [3.845, 5.892, 7.099], [1.895, 4.847, 1.481], [5.44, 3.596, 6.678], [1.391, 7.938, 10.313], [9.797, 3.29, 6.367], [7.127, 9.536, 10.097], [1.223, 9.916, 8.586], [10.804, 5.83, 10.86], [3.826, 2.182, 8.362], [2.815, 4.034, 3.887]], "Si": [[10.08, 6.134, 3.843], [6.485, 1.781, 3.633], [9.722, 1.999, 7.318], [9.812, 8.547, 5.36], [8.047, 6.69, 7.239], [6.122, 3.789, 10.094], [10.694, 7.411, 10.459], [4.201, 8.995, 4.743], [10.027, 2.028, 10.387], [1.122, 8.293, 8.685], [4.17, 9.537, 2.052], [2.555, 0.828, 1.236], [1.284, 0.17, 9.727], [6.812, 8.766, 8.675], [6.647, 8.826, 0.617], [4.442, 4.004, 3.53], [9.956, 4.888, 6.363], [5.298, 2.483, 7.766], [5.555, 6.609, 10.079], [1.818, 5.095, 3.158], [0.865, 4.551, 0.171], [4.078, 10.84, 6.772]]}}, "run_times": ["melt and quench on the learned potential PET-MAD-S 1.6 (with VASP's single points, to correct its pressure), 6 runs (98 to 103 atoms): 2,687 to 7,075 s each on 4 vCPUs (AMD EPYC, Intel Xeon).", "r²SCAN+rVV10 relaxation in VASP, 6 runs (98 to 103 atoms): 231 to 521 s each on 16 vCPUs (AMD EPYC, Intel Xeon).", "r²SCAN response to a field in VASP, 4 runs (98 to 103 atoms): 579 to 1,379 s each on 16 vCPUs (AMD EPYC, Intel Xeon).", "r²SCAN response to a field in VASP (again, by damped steps, as the Born charges had missed their sum rule), 3 runs (98 to 103 atoms): 840 to 1,505 s each on 16 vCPUs (AMD EPYC, Intel Xeon).", "r²SCAN+rVV10 force constants in VASP, 4 runs (98 to 103 atoms): 366 to 596 s each on 16 vCPUs (AMD EPYC, Intel Xeon).", "r²SCAN+rVV10 elastic constants in VASP, 6 runs (98 to 103 atoms): 586 to 974 s each on 16 vCPUs (AMD EPYC, Intel Xeon).", "HSE06 levels in VASP, 4 runs (98 to 103 atoms): 130 to 184 s each on 16 vCPUs (AMD EPYC, Intel Xeon).", "r²SCAN optical spectrum in VASP, 4 runs (98 to 103 atoms): 322 to 573 s each on 16 vCPUs (AMD EPYC, Intel Xeon)."]}